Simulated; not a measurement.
{"formula": "Ta5Nb4Sn2", "space_group": "P-1", "property": "orbital make-up of the electronic states", "method": {"name": "r²SCAN, with Löwdin's projections of the states", "program": "our DFT code", "known_error": "In our tests on 61 crystals, our DFT code and VASP agreed within 0.05 eV on a centre and 1 point on a share nine times in ten, but another choice of orbitals often changes a share by 10 to 60% of itself, and typically moves a centre by 0.1 eV, or by 0.3 for an early metal's d and 0.7 for a metal's p."}, "notes": ["Our DFT code projects the states on free atoms' orbitals, made orthogonal by Löwdin's method, and our own script averages over energy, so counts and shares are approximate.", "A shell's centre is the mean energy of the middle 80% of its filled states, over all its element's atoms, and its marks are the means around their 10% and 90% points. Its count includes its share of the bonds, so a formally empty shell has one too.", "Energies are from the Fermi level, and states are counted down to −17 eV. A shell may have gaps between its marks, so its centre is a mean and needn't be a level. Weight in a distant band can pull a mark far out, and the centre too.", "Densities of states are of both spins, and are converged to about 5%, except beside narrow peaks and in dips. Those at the Fermi level are averaged over about 0.1 eV, so beside a steep edge they take in its tail.", "The rest of the states lies in shells that aren't named, such as most elements' outer s, or in no orbital, as between the atoms. Most metals' empty p shells aren't projected on, so their neighbours' counts and shares take in part of that weight.", "These states are calculated without spin–orbit coupling, which would split Sn 5p and Ta 5d."], "structure": {"cell": {"a": 2.929, "b": 7.326, "c": 9.771, "alpha": 90.07, "beta": 83, "gamma": 82.54}, "sites": [["Ta", "1a", 0, 0, 0], ["Ta", "2i", 0.1756, 0.3632, 0.0931], ["Ta", "2i", 0.3173, 0.5602, 0.647], ["Nb", "2i", 0.3674, 0.7241, 0.1715], ["Nb", "2i", 0.4812, 0.9159, 0.7263], ["Sn", "2i", 0.0964, 0.208, 0.5557]], "relaxed_in": "r²SCAN", "starting_structure": "a calculated one from the Alexandria database"}, "values": {"filled_shells": {"Ta 5d": {"electrons_per_atom": 4.0, "centre_eV": -1.85, "lower_mark_eV": -3.8, "upper_mark_eV": -0.4}, "Nb 4d": {"electrons_per_atom": 4.3, "centre_eV": -1.81, "lower_mark_eV": -4.0, "upper_mark_eV": -0.4}, "Sn 5s": {"electrons_per_atom": 1.3, "centre_eV": -8.11, "lower_mark_eV": -10.6, "upper_mark_eV": -2.6}, "Sn 5p": {"electrons_per_atom": 2.8, "centre_eV": -3.66, "lower_mark_eV": -7.4, "upper_mark_eV": -1.0}}, "states_at_the_fermi_level_per_eV_per_atom": 0.81, "mean_states_per_eV_per_atom_in_ranges_from_the_fermi_level": {"−1.5 to 0 eV": 1.16, "−0.3 to 0 eV": 0.95, "0 to 0.3 eV": 0.74, "0 to 1.5 eV": 0.57}, "shares_at_the_fermi_level_percent": {"Ta 5d": 42, "Nb 4d": 39, "Sn 5p": 5, "Sn 5s": 1, "the rest": 13}, "states_at_the_fermi_level_per_eV_per_atom_of_its_element": {"Ta 5d": 0.74, "Nb 4d": 0.87, "Sn 5s": 0.064, "Sn 5p": 0.23}}, "ground_state": {"method": "r²SCAN", "program": "our DFT code", "energy_above_hull_meV_per_atom": 129, "magnetic_order": "none"}, "notes_on_the_results": {"notes": ["Within 1.5 eV of the Fermi level the density of states, per eV and atom and averaged over about 0.1 eV, is highest (1.37) at −1.20 eV. Within 1.5 eV of the Fermi level it is lowest (0.44) at +0.65 eV."]}, "run_times": {"this_property": ["Our DFT code, r²SCAN single point with density of states (11 atoms, 240 k-points, 1,449-point k-mesh for the density of states): 1.7 min on 16 vCPUs (Intel Xeon)."]}}